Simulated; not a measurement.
{"property": "core-level binding energies and their shifts (XPS)", "surface": "bare Si₀.₅Ge₀.₅(100), with buckled dimers (p(2×2))", "species": "HBr (hydrogen bromide), after a reaction on the surface. It is split into Br (bonded to the surface's Si) and H (bonded to the surface's Ge). Within the adsorbate 1 Br–H bond opened.", "structure_from": "r²SCAN+rVV10 in our DFT code relaxed it, after a search with a learned potential. That search was for the whole adsorbate and met this product on the way, so other products may lie lower, and the barrier to it wasn't calculated. In that functional it lies at -2.52 eV from the clean slab and the free adsorbate.", "series": ["Core levels of the products of the adsorption of the hydrides of Ge, As, Se and Br on bare Si₀.₅Ge₀.₅(100), with buckled dimers (p(2×2)), changing the element", "Core levels of the products of the adsorption of the hydrogen halides on bare Si₀.₅Ge₀.₅(100), with buckled dimers (p(2×2)), changing the halogen", "Core levels of the products of the adsorption of HBr on the bare (100) faces of group IV, changing the crystal", "Core levels of the products of the adsorption of HBr on Si₀.₅Ge₀.₅(100), changing how the surface is ended"], "slab": "The slab was cut from the bulk crystal, with 7 atomic layers and an H-capped back. The lowest 2 layers and their H are held. Here its cell has 28 Si, 28 Ge, 17 H and Br in all, on 1.22 nm², which makes 0.82 of the added species per nm². The alloy is one random arrangement, with each layer half Ge and every dimer Si–Ge, whereas Ge gathers at a real face.", "definition": "A binding energy is the energy that takes one electron out of that atom's core shell, with the other electrons relaxed and the nuclei held, as in the main line of an X-ray photoelectron spectrum (XPS). It counts from the clean face's vacuum level, with the substrate's own lines held where they are on the clean face, as spectra are aligned in practice. A measured spectrum counts from the sample's Fermi level, and so lies several eV lower, so it's the distances between the lines here, the substrate's included, that compare with one. A shift is this line less the other, so that a positive one is a higher binding energy. Its initial-state part is the change in the depth of the shell's Kohn–Sham level without a hole, and its final-state part is the rest, which is negative where the hole is better screened. Satellites, multiplets and vibrations are left out.", "method": "Plane-wave PAW DFT in VASP 6.6.1, in r²SCAN, HSE06 and PBEsol, all on that one structure, with a cutoff of 450 eV, real-space projectors, Gaussian smearing of 0.05 eV, a shifted 2×2 mesh, and the Coulomb kernel cut off across the vacuum. The PAW files are Si_GW, Ge_d, H and Br_GW. Each energy is the difference of two self-consistent total energies, with and without the hole (ΔSCF). The hole is spherical and has no spin, and the rest of the core is frozen. The runs have no spin. The electron leaves the slab. Our own classical correction turns the thin slab, with a hole in every cell, into a thick solid with one hole. It treats the hole as a charge in a layered dielectric (after Komsa and Pasquarello, Phys. Rev. Lett. 110, 095505, 2013), whose permittivity is the slab's own answer to a field in r²SCAN. With a hole the bands' fillings are held, with few or no empty bands, so VASP's warnings of too few bands and of their order are expected. The energy is minimised until a step gains under 3 meV, or for at most 16 steps (twice, if those still gain over 30), in PBEsol from the ground state's orbitals, and then in each other functional from the last one's. That aims at the state which grows out of the ground state, though where the hole pulls an empty level down, electrons can drift into it. Ge's 3d shell is in the valence, so a hole in its 3p shell stands in for one in 3d. HSE06 took one point of that mesh, plus r²SCAN's change from there to the whole mesh. Charges are Bader's, from critic2, and count the hole's own. They're only a rough guide to a shift, since a hole makes its atom's basin swell, and the border between two atoms of one element moves easily. So a species' gain of Bader electrons overstates what the hole draws from the slab, most of all where its atom is bonded to the surface. A bond here is a distance within about 0.4 Å of the sum of two covalent radii.", "scale": "The calculation gives only differences, so each functional is made to match one measured line of each element, which no shift depends on: Br 3d5/2 at 77.36 eV in HBr gas (as given by Beach, 1985); Si 2p3/2 at 107.1 eV in SiH4 gas (our estimate from the 107.3 eV that Ozaki et al., 2016 give for Si 2p, which we take for the doublet's centre); Ge 3d5/2 at 36.85 eV in GeH4 gas (our estimate from the unresolved doublet's 36.9 eV in Perry and Jolly, 1973, on a later calibration).", "known_errors": "Our lab check was on bare and ended faces of Si, Ge, diamond and SiC, small organic molecules on Si and Ge, and bare III–V faces. r²SCAN missed 31 measured shifts between two lines of one element in one sample by 0.12 eV on average, or 25% of their mean size (HSE06 by 0.12 eV and PBEsol by 0.14 eV), and by 0.6 at most, and had the right sign in 24 of the 25 of 0.2 eV or more. It missed 6 distances between lines of unlike elements by 0.17 eV on average, or 0.06% (HSE06 by 0.16 eV and PBEsol by 0.24 eV), and by 0.3 at most. In a change of those from one species or surface to another it missed by 0.23 eV, or 25% of the changes' mean size. That met our own marks. It had no case like this one, with such a species on this sort of substrate, so these values' errors may be larger. On the molecules by which we chose the PAW files, r²SCAN's shifts differed on average from those of all-electron PySCF, whose whole core relaxes, by 0.08 eV for Br (3%; 4 molecules; 0.01 eV in the final-state part alone), 0.18 eV for Si (7%; 6 molecules; 0.11 eV in the final-state part alone) and 0.04 eV for Ge (1%; 5 molecules; 0.10 eV in the final-state part alone). In tests on a few insulators and semiconductors, a line moved by 0.03 eV on average and 0.16 at most with the holes twice as far apart, at the same coverage (21 holes, in PBEsol); by 0.03 eV on average and 0.10 at most with a thicker slab (9 holes, in PBEsol); by 0.01 eV on average and 0.08 at most with a finer k-mesh (15 holes, in PBEsol); by 0.03 eV on average and 0.13 at most with a cutoff of 600 eV and exact projectors (9 holes, in r²SCAN). Between our thin slabs of one compound, the distance of the substrate's own lines from each other varies by up to about 0.4 eV (0.7 in SrTiO₃). No shift of a surface species from a free molecule was checked against measurements, and such a one also has the error of the face's vacuum level. The lines are for this coverage, and include the field of the species in the other cells. In three PBEsol tests outside metals, a quarter of the coverage moved a line by 0.14 to 0.37 eV, or 14 to 27% of the species' change to the vacuum level. A line also depends on its structure: bonds 0.02 Å shorter moved one molecule's Hf 4f by 0.22 eV.", "substrate": {"about": "Its own lines are of a hole on one atom near the clean slab's middle, which is only 4 Å under its outermost atoms, moved by their initial-state shifts to the mean of that element's atoms there.", "binding_energy_eV": {"Si 2p3/2": {"r²SCAN": 104.21, "HSE06": 104.23, "PBEsol": 104.29}, "Ge 3d5/2": {"r²SCAN": 33.92, "HSE06": 33.94, "PBEsol": 33.93}}, "standard_deviation_of_those_atoms'_levels_in_r²SCAN_eV": {"Si": 0.13, "Ge": 0.08}, "electronic_permittivity_in_the_slab's_middle_in_r²SCAN": 13.5, "change_of_the_vacuum_level_from_the_clean_face's_in_r²SCAN_eV": 0.09}, "lines": [{"line": "Br 3d5/2", "atom": "Br1", "which_is": "Br, bonded to Si of the surface", "atoms_like_it_with_itself": 1, "bond_lengths_ang": {"surface Si": [2.25]}, "height_over_the_clean_face's_outermost_heavy_atom_ang": 1.6, "binding_energy_eV": {"r²SCAN": 74.05, "HSE06": 73.99, "PBEsol": 74.01}, "shifts": [{"from": "free HBr's Br bonded to H", "eV": {"r²SCAN": -3.31, "HSE06": -3.37, "PBEsol": -3.35}, "initial-state_part_in_r²SCAN_eV": -0.28, "final-state_part_in_r²SCAN_eV": -3.03}], "in_r²SCAN": {"bader_charge_without_and_with_the_hole_e": [-0.68, 0.02], "species'_gain_of_bader_electrons_with_the_hole": 0.3, "correction_for_the_hole's_images_already_included_eV": 2.52}}, {"line": "Si 2p3/2", "atom": "Si2", "which_is": "surface Si bonded to 3 Ge, and to Br of the species", "atoms_like_it_with_itself": 1, "bond_lengths_ang": {"Ge": [2.39, 2.4, 2.45], "species Br": [2.25]}, "height_over_the_clean_face's_outermost_heavy_atom_ang": -0.5, "binding_energy_eV": {"r²SCAN": 104.91, "HSE06": 104.94, "PBEsol": 104.94}, "shifts": [{"from": "the substrate's own line", "eV": {"r²SCAN": 0.7, "HSE06": 0.72, "PBEsol": 0.65}, "initial-state_part_in_r²SCAN_eV": 0.56, "final-state_part_in_r²SCAN_eV": 0.14}], "in_r²SCAN": {"bader_charge_without_and_with_the_hole_e": [0.83, -0.09], "correction_for_the_hole's_images_already_included_eV": 2.27}}, {"line": "Ge 3d5/2", "atom": "Ge3", "which_is": "surface Ge bonded to H and 3 Si", "atoms_like_it_with_itself": 1, "bond_lengths_ang": {"H": [1.53], "Si": [2.41, 2.42, 2.45]}, "height_over_the_clean_face's_outermost_heavy_atom_ang": -0.4, "binding_energy_eV": {"r²SCAN": 34.18, "HSE06": 34.22, "PBEsol": 34.16}, "shifts": [{"from": "the substrate's own line", "eV": {"r²SCAN": 0.26, "HSE06": 0.28, "PBEsol": 0.23}, "initial-state_part_in_r²SCAN_eV": 0.06, "final-state_part_in_r²SCAN_eV": 0.2}], "in_r²SCAN": {"bader_charge_without_and_with_the_hole_e": [0.09, -0.53], "correction_for_the_hole's_images_already_included_eV": 2.25}}], "agreement_of_the_functionals": {"shifts_whose_sign_they_agree_on": 3, "shifts_whose_sign_they_disagree_on": 0, "their_mean_span": "0.06 eV, or 4% of the shifts' mean size"}, "clean_face's_top_atoms'_binding_energies_in_r²SCAN_eV": ["Ge bonded to Si and 2 Ge, 0.0 Å deep: 33.40", "Si bonded to 3 Ge, 0.9 Å deep: 104.36", "Ge bonded to 2 Si and Ge, 0.0 Å deep: 33.38", "Ge bonded to 3 Si, 0.1 Å deep: 33.32", "Si bonded to Si and 2 Ge, 0.9 Å deep: 104.31", "Si bonded to 2 Si and Ge, 0.9 Å deep: 104.28", "Ge bonded to Si and 3 Ge, 1.5 Å deep: 33.81", "Si bonded to Si and 3 Ge, 1.6 Å deep: 104.17"], "structure": {"about": "In Å, with z along the outward normal. The atoms with lines are numbered, and the rest of the species and the slab's nearest atoms follow.", "cell_ang": [[11.067, 0.0, 0.0], [0.0, 11.067, 0.0], [0.0, 0.0, 22.0]], "atoms": ["Br1 0.00 0.00 0.00", "Si2 -0.51 0.59 -2.11", "Ge3 -2.28 2.28 -2.05", "H -2.70 2.66 -0.63", "Ge 1.33 1.64 -3.21", "Ge -1.51 -1.24 -3.30", "Si -1.37 4.16 -3.26", "Si -4.12 1.41 -3.36", "Si -2.79 0.11 -4.83", "Ge -0.02 2.89 -4.82"]}, "run_times": ["the ground state of a slab in VASP, in PBEsol and then r²SCAN, with its answer to a field (74 atoms): 766 s on 16 vCPUs (AMD EPYC).", "the ground state of a slab in VASP, in PBEsol and then r²SCAN and then HSE06 (74 atoms): 915 s on 16 vCPUs (AMD EPYC).", "a core hole of a slab in VASP, in PBEsol and then r²SCAN, 3 runs (74 atoms): 271 to 413 s each on 16 vCPUs (AMD EPYC, Intel Xeon).", "a core hole of a slab in VASP, in PBEsol and then r²SCAN and then HSE06, 3 runs (74 atoms): 680 to 911 s each on 16 vCPUs (AMD EPYC, Intel Xeon)."]}